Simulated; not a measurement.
{"formula": "Ba4AgGa5Se12", "space_group": "P-4", "property": "electric field gradients and quadrupole couplings", "method": {"name": "r²SCAN+rVV10", "program": "dft", "known_error": "In our tests on 74 crystals, 83 quadrupole couplings of various elements lay typically 10% from the measured ones, and within 25% four times in five, though small ones can be far off."}, "notes": ["The gradients are for atoms at rest. Vzz is the tensor's principal value of largest size. A coupling is the size of eQVzz/h, for the isotope's tabulated quadrupole moment Q (Stone, IAEA, INDC(NDS)-0833, 2021). A site's number counts its element's sites in the structure's order.", "The remaining notes are on the crystal's structure and ground state.", "r²SCAN+rVV10 puts Cu's and Ag's filled d levels too high, so such a compound's gap is typically 0.6 to 1.1 eV too narrow, and can close."], "caution": "Some of these results are doubtful; see the notes after them.", "values": {"sites": {"Ag": {"Vzz_1e21_V_per_m2": 5.22, "asymmetry": 0.35}, "Ba1": {"Vzz_1e21_V_per_m2": 6.05, "asymmetry": 0.41, "isotope": "137Ba", "quadrupole_coupling_size_MHz": 34.5, "highest_NQR_line_MHz": 17.7}, "Ba2": {"Vzz_1e21_V_per_m2": 5.83, "asymmetry": 0.32, "isotope": "137Ba", "quadrupole_coupling_size_MHz": 33.3, "highest_NQR_line_MHz": 16.9}, "Ga1": {"Vzz_1e21_V_per_m2": -1.88, "asymmetry": 0.0, "Vzz_axis": "along c", "isotope": "69Ga", "quadrupole_coupling_size_MHz": 7.78, "highest_NQR_line_MHz": 3.89}, "Ga2": {"Vzz_1e21_V_per_m2": -2.07, "asymmetry": 0.0, "Vzz_axis": "along c", "isotope": "69Ga", "quadrupole_coupling_size_MHz": 8.55, "highest_NQR_line_MHz": 4.27}, "Ga3": {"Vzz_1e21_V_per_m2": 2.48, "asymmetry": 0.54, "Vzz_axis": "at 81° to its shortest bond (to Se)", "isotope": "69Ga", "quadrupole_coupling_size_MHz": 10.3, "highest_NQR_line_MHz": 5.38}, "Ga4": {"Vzz_1e21_V_per_m2": 2.8, "asymmetry": 0.39, "Vzz_axis": "at 85° to its shortest bond (to Se)", "isotope": "69Ga", "quadrupole_coupling_size_MHz": 11.6, "highest_NQR_line_MHz": 5.93}, "Se1": {"Vzz_1e21_V_per_m2": 20.4, "asymmetry": 0.67}, "Se2": {"Vzz_1e21_V_per_m2": -24.3, "asymmetry": 0.61}, "Se3": {"Vzz_1e21_V_per_m2": 19.9, "asymmetry": 0.87}, "Se4": {"Vzz_1e21_V_per_m2": -20.8, "asymmetry": 0.88}, "Se5": {"Vzz_1e21_V_per_m2": -20.7, "asymmetry": 0.93}, "Se6": {"Vzz_1e21_V_per_m2": -23.9, "asymmetry": 0.59}}}, "structure": {"cell": {"a": 13.665, "c": 6.56}, "sites": [["Ag", "2g", 0, 0.5, 0.2032], ["Ba", "4h", 0.0242, 0.2872, 0.4651], ["Ba", "4h", 0.2129, 0.4746, 0.9516], ["Ga", "1a", 0, 0, 0], ["Ga", "1d", 0.5, 0.5, 0.5], ["Ga", "4h", 0.1395, 0.7574, 0.9484], ["Ga", "4h", 0.2574, 0.6382, 0.4458], ["Se", "4h", 0.0014, 0.6502, 0.9573], ["Se", "4h", 0.0838, 0.8966, 0.7592], ["Se", "4h", 0.1436, 0.5065, 0.4702], ["Se", "4h", 0.1949, 0.7866, 0.2904], ["Se", "4h", 0.2878, 0.6943, 0.7892], ["Se", "4h", 0.3966, 0.5823, 0.258]], "relaxed_in": "r²SCAN+rVV10", "starting_structure": "a calculated one from the Materials Project"}, "ground_state": {"method": "r²SCAN+rVV10", "program": "dft", "energy_above_hull_meV_per_atom": 3, "magnetic_order": "none"}, "notes_on_the_results": {"notes": ["By Löwdin's projections, Ga2's p orbital along the axis of Vzz holds 0.59 electrons, and the two across it 0.57 each on average; Ga3's p orbital along the axis of Vzz holds 0.58 electrons, and the two across it 0.60 each on average; Ga4's p orbital along the axis of Vzz holds 0.57 electrons, and the two across it 0.61 each on average. These counts move charge from anions to cations, so they compare only between sites with like neighbours, and to about 0.03 electron. In our tests an imbalance of under 0.2 electron followed the gradient poorly.", "Where the asymmetry is near 1, Vzz's sign and axis say little."]}, "run_times": {"this_property": ["r²SCAN+rVV10 single point with electric field gradients (44 atoms, 32 k-points): 85 s on 16 vCPUs (Intel Xeon).", "r²SCAN+rVV10 single point (44 atoms, 32 k-points): 82 s on 16 vCPUs (AMD EPYC).", "Together these used 45 vCPU-minutes."]}}